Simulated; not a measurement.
{"formula": "Rb2LiFeCl6", "space_group": "Fm-3m", "property": "relaxed structure and formation energy", "method": {"name": "r²SCAN+U (U = 2.5 eV on Fe)", "program": "dft", "known_error": "On oxides and halides with a U in our tests, it missed measured formation enthalpies by 0.03 eV per atom and volumes by 1% on average. Its competing phases and elements may have used any of our builds. Put on one zero, their energies agreed within 0.13 meV per atom in nine of ten, but about one magnetic run in fifty ended in another state."}, "notes": ["A learned potential took the relaxation's first steps, and DFT finished it. No distortion of lower symmetry was looked for, except any that an order of spins or orbitals brings, so the crystal may be unstable against one.", "The hull is built from a list of measured and predicted phases of these elements, in the same method. Most of those were relaxed by a learned potential and then loosely by DFT, which in a few left the potential's cell as it was.", "The energies of the metals with a U, and of O₂, F₂ and Cl₂, each have a shift that is fitted to measured formation enthalpies.", "The formation energy is relative to bcc Rb, bcc Li, Fe's fitted energy and Cl₂'s fitted energy.", "Our list of phases has no other structure of this formula, so none was compared.", "Its gap is called direct or indirect in the zone of the magnetic cell, which is twice as large as the crystal's primitive cell and folds its bands.", "In our tests on five chlorides and bromides, the gap in r²SCAN with a U was up to 1.5 eV too narrow.", "r²SCAN+U can choose the wrong magnetic order, or give one to a crystal that really has none."], "structure": {"cell": {"a": 9.951}, "sites": [["Rb", "8c", 0.25, 0.25, 0.25], ["Li", "4a", 0, 0, 0], ["Fe", "4b", 0.5, 0.5, 0.5], ["Cl", "24e", 0.2589, 0, 0]], "relaxed_in": "r²SCAN+U (U = 2.5 eV on Fe)", "before_relaxation": {"source": "a calculated one from the Open Quantum Materials Database", "space_group": "Fm-3m", "cell": {"a": 9.93}, "sites": [["Rb", "8c", 0.25, 0.25, 0.25], ["Li", "4a", 0, 0, 0], ["Fe", "4b", 0.5, 0.5, 0.5], ["Cl", "24e", 0.2583, 0, 0]]}}, "values": {"formation_energy_eV_per_atom": -1.776, "energy_above_hull_meV_per_atom": 0, "band_gap_eV": 2.16, "gap_is_direct": true, "least_direct_gap_eV": 2.16, "density_g_per_cm3": 3.01, "volume_Å3_per_atom": 24.64, "magnetic_order": "antiferromagnetic", "kind_of_order_is_decided_in_this_method": true, "net_moment_μB_per_formula_unit": 0.0, "dimensions_of_bonding": 3, "is_polar": false, "nearest_neighbours_Å": {"Fe–Cl": 2.4, "Li–Cl": 2.58, "Rb–Cl": 3.52}, "neighbours": {"Rb": "12 Cl at 3.52 Å [RbCl₁₂ cuboctahedron]", "Li": "6 Cl at 2.58 Å [LiCl₆ octahedron]", "Fe": "6 Cl at 2.40 Å [FeCl₆ octahedron]", "Cl": "1 Fe at 2.40 Å, 1 Li at 2.58 Å and 4 Rb at 3.52 Å"}, "lowest_mixture_of_other_formulas": [{"formula": "Rb2FeCl5", "space_group": "Cmcm", "share_of_atoms": 0.8, "formation_energy_eV_per_atom": -1.699, "structure_is_from": "our own calculations"}, {"formula": "LiCl", "space_group": "Fm-3m", "share_of_atoms": 0.2, "formation_energy_eV_per_atom": -2.059, "structure_is_from": "the Materials Project"}], "energy_above_that_mixture_meV_per_atom": -5}, "notes_on_the_results": {"notes": ["Through its 6 Cl, Li shares corners with 6 Fe. Through its 6 Cl, Fe shares corners with 6 Li. That count leaves out Rb.", "The relaxed crystal is itself among the listed phases, one from our own calculations.", "Occupations of the d shells' natural orbitals, out of 1 for each spin, with U = 2.5 eV on Fe: Fe, majority 1.00 × 4, 0.99 and minority 0.32 × 2, 0.08 × 3."]}, "run_times": {"relaxation_and_ground_state": ["The learned potential PET-OMat, first guess at the structure, which DFT may not use (10 atoms): 7 s on 4 vCPUs (AMD EPYC).", "r²SCAN+U single point, 6 runs (spin-polarised): from 9 s (10 atoms, 4×4×4 k-mesh) to 21 s (20 atoms, 32 k-points, light settings) on 4 vCPUs (Intel Xeon), summing to 98 s.", "r²SCAN+U single point (20 atoms, 108 k-points, spin-polarised): 13 s on 16 vCPUs (Intel Xeon).", "r²SCAN+U relaxation (10 atoms, 4×4×4 k-mesh, spin-polarised, 4 steps): 17 s on 4 vCPUs (Intel Xeon).", "r²SCAN+U single point (10 atoms, 4×4×4 k-mesh, light settings): 8 s on 4 vCPUs (Intel Xeon).", "r²SCAN+U single point with band energies, 2 runs (20 atoms, 108 k-points, spin-polarised): 15 s (bands at 13 k-points) and 24 s (bands at 34 k-points) on 16 vCPUs (Intel Xeon).", "Together these used 23 vCPU-minutes."]}}